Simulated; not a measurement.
{"series": "Ions by the loss of X from ZnHX, in the gas", "what_changes": "the ligand X", "about": "These values are gathered from the members' own records, and the series may have further members that aren't given here. A pair of members is compared in the methods that have both. The methods disagree on it if two put it in opposite orders, each by more than any stated margin, and it's otherwise too close to tell if one is within that margin. Signs are counted likewise. A percentage is null where the mean size is within the margin. Agreement between methods doesn't show that they're right.", "quantities": [{"quantity": "the threshold at 0 K of dissociative attachment, with the electron on what is lost, in eV", "methods_and_checks": ["A threshold is the least energy that an electron has to bring for the parts at rest, with no barrier or resonance calculated, and a negative one means that the step gives out energy. Single points in PySCF, in a triple-zeta basis with diffuse functions (quadruple zeta for CCSD(T)), on ωB97X-D3(BJ) structures, with a shared spin–orbit shift and, unless the value is vertical, zero-point energy. A member may never have been made. Each ion has the lowest form that any start reached. Other isomers weren't searched for, and may lie lower. Thresholds of attachment aren't checked against measurements."], "members": [{"member": "e⁻ + ZnH2 → ZnH + H⁻ (X = H)", "ωB97M-V": 2.62, "PBE0-D3(BJ)": 2.62, "r²SCAN-D4": 2.59, "B2GP-PLYP-D3(BJ)": 2.75, "CCSD(T)": 2.66}, {"member": "e⁻ + ZnHMe → ZnH + CH3⁻ (X = Me)", "ωB97M-V": 3.1, "PBE0-D3(BJ)": 3.09, "r²SCAN-D4": 3.04, "B2GP-PLYP-D3(BJ)": 3.12, "CCSD(T)": 3.18}, {"member": "e⁻ + ZnHEt → ZnH + C2H5⁻ (X = Et)", "ωB97M-V": 3.1, "PBE0-D3(BJ)": 3.1, "r²SCAN-D4": 3.05, "B2GP-PLYP-D3(BJ)": 3.15, "CCSD(T)": 3.23}, {"member": "e⁻ + ZnH(iPr) → ZnH + iPr⁻ (X = iPr, isopropyl)", "ωB97M-V": 2.93, "PBE0-D3(BJ)": 2.89, "r²SCAN-D4": 2.81, "B2GP-PLYP-D3(BJ)": 2.97, "CCSD(T)": 3.08}, {"member": "e⁻ + ZnH(tBu) → ZnH + tBu⁻ (X = tBu, tert-butyl)", "ωB97M-V": 2.66, "PBE0-D3(BJ)": 2.58, "r²SCAN-D4": 2.49, "B2GP-PLYP-D3(BJ)": 2.67, "CCSD(T)": 2.82}, {"member": "e⁻ + ZnH(CF3) → ZnH + CF3⁻ (X = CF3, trifluoromethyl)", "ωB97M-V": 1.38, "PBE0-D3(BJ)": 1.46, "r²SCAN-D4": 1.41, "B2GP-PLYP-D3(BJ)": 1.44, "CCSD(T)": 1.55}, {"member": "e⁻ + ZnH(vinyl) → ZnH + C2H3⁻ (X = vinyl, vinyl)", "ωB97M-V": 2.76, "PBE0-D3(BJ)": 2.79, "r²SCAN-D4": 2.75, "B2GP-PLYP-D3(BJ)": 2.85, "CCSD(T)": 2.93}, {"member": "e⁻ + ZnHPh → ZnH + Ph⁻ (X = Ph)", "ωB97M-V": 2.41, "PBE0-D3(BJ)": 2.45, "r²SCAN-D4": 2.41, "B2GP-PLYP-D3(BJ)": 2.52, "CCSD(T)": 2.64}, {"member": "e⁻ + ZnH(SiH3) → ZnH + SiH3⁻ (X = SiH3, silyl)", "ωB97M-V": 1.53, "PBE0-D3(BJ)": 1.53, "r²SCAN-D4": 1.49, "B2GP-PLYP-D3(BJ)": 1.65, "CCSD(T)": 1.62}, {"member": "e⁻ + ZnH(SiMe3) → ZnH + SiMe3⁻ (X = SiMe3, trimethylsilyl)", "ωB97M-V": 2.01, "PBE0-D3(BJ)": 2.04, "r²SCAN-D4": 2.0, "B2GP-PLYP-D3(BJ)": 2.08, "CCSD(T)": 2.09}, {"member": "e⁻ + ZnHF → ZnH + F⁻ (X = F)", "ωB97M-V": 2.14, "PBE0-D3(BJ)": 2.08, "r²SCAN-D4": 2.15, "B2GP-PLYP-D3(BJ)": 2.11, "CCSD(T)": 2.25}, {"member": "e⁻ + ZnHCl → ZnH + Cl⁻ (X = Cl)", "ωB97M-V": 1.06, "PBE0-D3(BJ)": 1.03, "r²SCAN-D4": 1.03, "B2GP-PLYP-D3(BJ)": 1.06, "CCSD(T)": 1.18}, {"member": "e⁻ + ZnHBr → ZnH + Br⁻ (X = Br)", "ωB97M-V": 0.78, "PBE0-D3(BJ)": 0.76, "r²SCAN-D4": 0.74, "B2GP-PLYP-D3(BJ)": 0.8, "CCSD(T)": 0.88}, {"member": "e⁻ + ZnHI → ZnH + I⁻ (X = I)", "ωB97M-V": 0.44, "PBE0-D3(BJ)": 0.43, "r²SCAN-D4": 0.39, "B2GP-PLYP-D3(BJ)": 0.48, "CCSD(T)": 0.51}, {"member": "e⁻ + ZnH(NH2) → ZnH + NH2⁻ (X = NH2, amido)", "ωB97M-V": 2.96, "PBE0-D3(BJ)": 2.93, "r²SCAN-D4": 2.91, "B2GP-PLYP-D3(BJ)": 2.96, "CCSD(T)": 3.02}, {"member": "e⁻ + ZnH(NHtBu) → ZnH + NHtBu⁻ (X = NHtBu, tert-butylamido)", "ωB97M-V": 2.63, "PBE0-D3(BJ)": 2.59, "r²SCAN-D4": 2.54, "B2GP-PLYP-D3(BJ)": 2.67, "CCSD(T)": 2.8}, {"member": "e⁻ + ZnH(NMe2) → ZnH + NMe2⁻ (X = NMe2, dimethylamido)", "ωB97M-V": 2.48, "PBE0-D3(BJ)": 2.4, "r²SCAN-D4": 2.34, "B2GP-PLYP-D3(BJ)": 2.54, "CCSD(T)": 2.7}, {"member": "e⁻ + ZnH(NEtMe) → ZnH + NEtMe⁻ (X = NEtMe, ethylmethylamido)", "ωB97M-V": 2.41, "PBE0-D3(BJ)": 2.34, "r²SCAN-D4": 2.3, "B2GP-PLYP-D3(BJ)": 2.47, "CCSD(T)": 2.64}, {"member": "e⁻ + ZnH(NEt2) → ZnH + NEt2⁻ (X = NEt2, diethylamido)", "ωB97M-V": 2.38, "PBE0-D3(BJ)": 2.31, "r²SCAN-D4": 2.27, "B2GP-PLYP-D3(BJ)": 2.44, "CCSD(T)": 2.61}, {"member": "e⁻ + ZnH(NiPr2) → ZnH + NiPr2⁻ (X = NiPr2, diisopropylamido)", "ωB97M-V": 2.35, "PBE0-D3(BJ)": 2.3, "r²SCAN-D4": 2.25, "B2GP-PLYP-D3(BJ)": 2.42}, {"member": "e⁻ + ZnH(hmds) → ZnH + hmds⁻ (X = hmds, bis(trimethylsilyl)amido)", "ωB97M-V": 1.43, "PBE0-D3(BJ)": 1.44, "r²SCAN-D4": 1.39, "B2GP-PLYP-D3(BJ)": 1.54}, {"member": "e⁻ + ZnH(OH) → ZnH + OH⁻ (X = OH, hydroxo)", "ωB97M-V": 2.64, "PBE0-D3(BJ)": 2.6, "r²SCAN-D4": 2.63, "B2GP-PLYP-D3(BJ)": 2.62, "CCSD(T)": 2.71}, {"member": "e⁻ + ZnH(OMe) → ZnH + OCH3⁻ (X = OMe, methoxo)", "ωB97M-V": 2.18, "PBE0-D3(BJ)": 2.09, "r²SCAN-D4": 2.1, "B2GP-PLYP-D3(BJ)": 2.23, "CCSD(T)": 2.34}, {"member": "e⁻ + ZnH(OEt) → ZnH + OEt⁻ (X = OEt, ethoxo)", "ωB97M-V": 2.11, "PBE0-D3(BJ)": 2.01, "r²SCAN-D4": 2.01, "B2GP-PLYP-D3(BJ)": 2.14, "CCSD(T)": 2.28}, {"member": "e⁻ + ZnH(OiPr) → ZnH + OiPr⁻ (X = OiPr, isopropoxo)", "ωB97M-V": 2.04, "PBE0-D3(BJ)": 1.96, "r²SCAN-D4": 1.95, "B2GP-PLYP-D3(BJ)": 2.08, "CCSD(T)": 2.23}, {"member": "e⁻ + ZnH(OtBu) → ZnH + OtBu⁻ (X = OtBu, tert-butoxo)", "ωB97M-V": 2.03, "PBE0-D3(BJ)": 1.96, "r²SCAN-D4": 1.94, "B2GP-PLYP-D3(BJ)": 2.08, "CCSD(T)": 2.23}, {"member": "e⁻ + ZnH(OSiMe3) → ZnH + OSiMe3⁻ (X = OSiMe3, trimethylsiloxo)", "ωB97M-V": 1.68, "PBE0-D3(BJ)": 1.65, "r²SCAN-D4": 1.63, "B2GP-PLYP-D3(BJ)": 1.74, "CCSD(T)": 1.83}, {"member": "e⁻ + ZnH(SH) → ZnH + SH⁻ (X = SH, sulfanyl)", "ωB97M-V": 1.41, "PBE0-D3(BJ)": 1.41, "r²SCAN-D4": 1.39, "B2GP-PLYP-D3(BJ)": 1.44, "CCSD(T)": 1.5}, {"member": "e⁻ + ZnH(SMe) → ZnH + SMe⁻ (X = SMe, methanethiolato)", "ωB97M-V": 1.56, "PBE0-D3(BJ)": 1.57, "r²SCAN-D4": 1.56, "B2GP-PLYP-D3(BJ)": 1.6, "CCSD(T)": 1.66}], "agreement": {"margin": 0.05, "all methods": {"on_each_member's_sign": {"agree": 29, "disagree": 0}, "on_each_pair's_order": {"agree": 370, "disagree": 8, "too_close_to_tell": 28}}, "PBE0-D3(BJ) against ωB97M-V": {"on_each_member's_sign": {"agree": 29, "disagree": 0}, "on_each_pair's_order": {"agree": 378, "disagree": 0, "too_close_to_tell": 28}, "mean_difference": -0.0276, "mean_absolute_difference_as_percent_of_the_mean_size": 2.0, "mean_absolute_difference_in_changes_between_members_as_percent_of_their_mean_size": 6.4}, "r²SCAN-D4 against ωB97M-V": {"on_each_member's_sign": {"agree": 29, "disagree": 0}, "on_each_pair's_order": {"agree": 381, "disagree": 1, "too_close_to_tell": 24}, "mean_difference": -0.0569, "mean_absolute_difference_as_percent_of_the_mean_size": 2.8, "mean_absolute_difference_in_changes_between_members_as_percent_of_their_mean_size": 7.1}, "B2GP-PLYP-D3(BJ) against ωB97M-V": {"on_each_member's_sign": {"agree": 29, "disagree": 0}, "on_each_pair's_order": {"agree": 380, "disagree": 0, "too_close_to_tell": 26}, "mean_difference": 0.0486, "mean_absolute_difference_as_percent_of_the_mean_size": 2.5, "mean_absolute_difference_in_changes_between_members_as_percent_of_their_mean_size": 5.6}, "CCSD(T) against ωB97M-V": {"on_each_member's_sign": {"agree": 27, "disagree": 0}, "on_each_pair's_order": {"agree": 324, "disagree": 0, "too_close_to_tell": 27}, "mean_difference": 0.139, "mean_absolute_difference_as_percent_of_the_mean_size": 6.5, "mean_absolute_difference_in_changes_between_members_as_percent_of_their_mean_size": 8.3}}}, {"quantity": "the threshold at 0 K of dissociative ionisation, in eV", "methods_and_checks": ["A threshold is the least energy that an electron has to bring for the parts at rest, with no barrier or resonance calculated, and a negative one means that the step gives out energy. Single points in PySCF, in a triple-zeta basis with diffuse functions (quadruple zeta for CCSD(T)), on ωB97X-D3(BJ) structures, with a shared spin–orbit shift and, unless the value is vertical, zero-point energy. A member may never have been made. Each ion has the lowest form that any start reached. Other isomers weren't searched for, and may lie lower. The check that follows covers only the members that are marked as within it. On 16 measured thresholds of dissociative ionisation (of halomethanes, three hydrides and three carbonyls), ωB97M-V is off by a mean of 0.25 eV (2.1%), which passes the limit of 3% that was set beforehand, as do its trends."], "members": [{"member": "e⁻ + ZnH2 → ZnH⁺ + H + 2 e⁻ (X = H)", "ωB97M-V": 11.2, "PBE0-D3(BJ)": 11.13, "r²SCAN-D4": 11.38, "B2GP-PLYP-D3(BJ)": 11.12, "CCSD(T)": 11.19}, {"member": "e⁻ + ZnHMe → ZnH⁺ + CH3 + 2 e⁻ (X = Me)", "ωB97M-V": 10.97, "PBE0-D3(BJ)": 10.95, "r²SCAN-D4": 11.02, "B2GP-PLYP-D3(BJ)": 10.94, "CCSD(T)": 11.04}, {"member": "e⁻ + ZnHEt → ZnH⁺ + C2H5 + 2 e⁻ (X = Et)", "ωB97M-V": 10.68, "PBE0-D3(BJ)": 10.64, "r²SCAN-D4": 10.72, "B2GP-PLYP-D3(BJ)": 10.68, "CCSD(T)": 10.82}, {"member": "e⁻ + ZnH(iPr) → ZnH⁺ + iPr + 2 e⁻ (X = iPr, isopropyl)", "ωB97M-V": 10.46, "PBE0-D3(BJ)": 10.41, "r²SCAN-D4": 10.49, "B2GP-PLYP-D3(BJ)": 10.49, "CCSD(T)": 10.67}, {"member": "e⁻ + ZnH(tBu) → ZnH⁺ + tBu + 2 e⁻ (X = tBu, tert-butyl)", "ωB97M-V": 10.34, "PBE0-D3(BJ)": 10.27, "r²SCAN-D4": 10.36, "B2GP-PLYP-D3(BJ)": 10.4, "CCSD(T)": 10.61}, {"member": "e⁻ + ZnH(CF3) → ZnH⁺ + CF3 + 2 e⁻ (X = CF3, trifluoromethyl)", "ωB97M-V": 11.04, "PBE0-D3(BJ)": 10.88, "r²SCAN-D4": 11.02, "B2GP-PLYP-D3(BJ)": 10.96, "CCSD(T)": 11.13}, {"member": "e⁻ + ZnH(vinyl) → ZnH⁺ + C2H3 + 2 e⁻ (X = vinyl, vinyl)", "ωB97M-V": 11.28, "PBE0-D3(BJ)": 11.24, "r²SCAN-D4": 11.32, "B2GP-PLYP-D3(BJ)": 11.32, "CCSD(T)": 11.4}, {"member": "e⁻ + ZnHPh → ZnH⁺ + Ph + 2 e⁻ (X = Ph)", "ωB97M-V": 11.35, "PBE0-D3(BJ)": 11.3, "r²SCAN-D4": 11.37, "B2GP-PLYP-D3(BJ)": 11.45, "CCSD(T)": 11.57}, {"member": "e⁻ + ZnH(SiH3) → ZnH⁺ + SiH3 + 2 e⁻ (X = SiH3, silyl)", "ωB97M-V": 10.8, "PBE0-D3(BJ)": 10.77, "r²SCAN-D4": 10.87, "B2GP-PLYP-D3(BJ)": 10.76, "CCSD(T)": 10.8}, {"member": "e⁻ + ZnH(SiMe3) → ZnH⁺ + SiMe3 + 2 e⁻ (X = SiMe3, trimethylsilyl)", "ωB97M-V": 10.75, "PBE0-D3(BJ)": 10.68, "r²SCAN-D4": 10.79, "B2GP-PLYP-D3(BJ)": 10.72, "CCSD(T)": 10.82}, {"member": "e⁻ + ZnHF → ZnH⁺ + F + 2 e⁻ (X = F)", "ωB97M-V": 13.3, "PBE0-D3(BJ)": 13.23, "r²SCAN-D4": 13.55, "B2GP-PLYP-D3(BJ)": 13.33, "CCSD(T)": 13.4}, {"member": "e⁻ + ZnHCl → ZnH⁺ + Cl + 2 e⁻ (X = Cl)", "ωB97M-V": 12.47, "PBE0-D3(BJ)": 12.49, "r²SCAN-D4": 12.71, "B2GP-PLYP-D3(BJ)": 12.44, "CCSD(T)": 12.51}, {"member": "e⁻ + ZnHBr → ZnH⁺ + Br + 2 e⁻ (X = Br)", "ωB97M-V": 11.83, "PBE0-D3(BJ)": 11.95, "r²SCAN-D4": 12.18, "B2GP-PLYP-D3(BJ)": 11.9, "CCSD(T)": 11.95}, {"member": "e⁻ + ZnHI → ZnH⁺ + I + 2 e⁻ (X = I)", "ωB97M-V": 11.18, "PBE0-D3(BJ)": 11.33, "r²SCAN-D4": 11.5, "B2GP-PLYP-D3(BJ)": 11.26, "CCSD(T)": 11.26}, {"member": "e⁻ + ZnH(NH2) → ZnH⁺ + NH2 + 2 e⁻ (X = NH2, amido)", "ωB97M-V": 11.45, "PBE0-D3(BJ)": 11.4, "r²SCAN-D4": 11.55, "B2GP-PLYP-D3(BJ)": 11.47, "CCSD(T)": 11.55}, {"member": "e⁻ + ZnH(NHtBu) → ZnH⁺ + NHtBu + 2 e⁻ (X = NHtBu, tert-butylamido)", "ωB97M-V": 11.18, "PBE0-D3(BJ)": 11.13, "r²SCAN-D4": 11.28, "B2GP-PLYP-D3(BJ)": 11.27, "CCSD(T)": 11.42}, {"member": "e⁻ + ZnH(NMe2) → ZnH⁺ + NMe2 + 2 e⁻ (X = NMe2, dimethylamido)", "ωB97M-V": 10.77, "PBE0-D3(BJ)": 10.73, "r²SCAN-D4": 10.85, "B2GP-PLYP-D3(BJ)": 10.88, "CCSD(T)": 11.02}, {"member": "e⁻ + ZnH(NEtMe) → ZnH⁺ + NEtMe + 2 e⁻ (X = NEtMe, ethylmethylamido)", "ωB97M-V": 10.8, "PBE0-D3(BJ)": 10.76, "r²SCAN-D4": 10.91, "B2GP-PLYP-D3(BJ)": 10.91, "CCSD(T)": 11.08}, {"member": "e⁻ + ZnH(NEt2) → ZnH⁺ + NEt2 + 2 e⁻ (X = NEt2, diethylamido)", "ωB97M-V": 10.86, "PBE0-D3(BJ)": 10.82, "r²SCAN-D4": 10.98, "B2GP-PLYP-D3(BJ)": 10.98, "CCSD(T)": 11.15}, {"member": "e⁻ + ZnH(NiPr2) → ZnH⁺ + NiPr2 + 2 e⁻ (X = NiPr2, diisopropylamido)", "ωB97M-V": 10.91, "PBE0-D3(BJ)": 10.87, "r²SCAN-D4": 11.01, "B2GP-PLYP-D3(BJ)": 11.03}, {"member": "e⁻ + ZnH(hmds) → ZnH⁺ + hmds + 2 e⁻ (X = hmds, bis(trimethylsilyl)amido)", "ωB97M-V": 11.85, "PBE0-D3(BJ)": 11.81, "r²SCAN-D4": 11.94, "B2GP-PLYP-D3(BJ)": 12.04}, {"member": "e⁻ + ZnH(OH) → ZnH⁺ + OH + 2 e⁻ (X = OH, hydroxo)", "ωB97M-V": 12.16, "PBE0-D3(BJ)": 12.11, "r²SCAN-D4": 12.35, "B2GP-PLYP-D3(BJ)": 12.22, "CCSD(T)": 12.3}, {"member": "e⁻ + ZnH(OMe) → ZnH⁺ + OCH3 + 2 e⁻ (X = OMe, methoxo)", "ωB97M-V": 11.46, "PBE0-D3(BJ)": 11.4, "r²SCAN-D4": 11.59, "B2GP-PLYP-D3(BJ)": 11.6, "CCSD(T)": 11.69}, {"member": "e⁻ + ZnH(OEt) → ZnH⁺ + OEt + 2 e⁻ (X = OEt, ethoxo)", "note": "OEt keeps 1 imaginary mode, of up to 64i cm⁻¹, which pushing the atoms that way didn't remove.", "ωB97M-V": 11.47, "PBE0-D3(BJ)": 11.4, "r²SCAN-D4": 11.62, "B2GP-PLYP-D3(BJ)": 11.62, "CCSD(T)": 11.74}, {"member": "e⁻ + ZnH(OiPr) → ZnH⁺ + OiPr + 2 e⁻ (X = OiPr, isopropoxo)", "ωB97M-V": 11.58, "PBE0-D3(BJ)": 11.52, "r²SCAN-D4": 11.73, "B2GP-PLYP-D3(BJ)": 11.73, "CCSD(T)": 11.87}, {"member": "e⁻ + ZnH(OtBu) → ZnH⁺ + OtBu + 2 e⁻ (X = OtBu, tert-butoxo)", "ωB97M-V": 11.62, "PBE0-D3(BJ)": 11.55, "r²SCAN-D4": 11.76, "B2GP-PLYP-D3(BJ)": 11.77, "CCSD(T)": 11.92}, {"member": "e⁻ + ZnH(OSiMe3) → ZnH⁺ + OSiMe3 + 2 e⁻ (X = OSiMe3, trimethylsiloxo)", "ωB97M-V": 12.39, "PBE0-D3(BJ)": 12.31, "r²SCAN-D4": 12.51, "B2GP-PLYP-D3(BJ)": 12.56, "CCSD(T)": 12.69}, {"member": "e⁻ + ZnH(SH) → ZnH⁺ + SH + 2 e⁻ (X = SH, sulfanyl)", "ωB97M-V": 11.5, "PBE0-D3(BJ)": 11.53, "r²SCAN-D4": 11.71, "B2GP-PLYP-D3(BJ)": 11.48, "CCSD(T)": 11.56}, {"member": "e⁻ + ZnH(SMe) → ZnH⁺ + SMe + 2 e⁻ (X = SMe, methanethiolato)", "ωB97M-V": 11.17, "PBE0-D3(BJ)": 11.19, "r²SCAN-D4": 11.37, "B2GP-PLYP-D3(BJ)": 11.19, "CCSD(T)": 11.27}], "agreement": {"margin": 0.05, "all methods": {"on_each_member's_sign": {"agree": 29, "disagree": 0}, "on_each_pair's_order": {"agree": 358, "disagree": 14, "too_close_to_tell": 34}}, "PBE0-D3(BJ) against ωB97M-V": {"on_each_member's_sign": {"agree": 29, "disagree": 0}, "on_each_pair's_order": {"agree": 376, "disagree": 2, "too_close_to_tell": 28}, "mean_difference": -0.0352, "mean_absolute_difference_as_percent_of_the_mean_size": 0.5, "mean_absolute_difference_in_changes_between_members_as_percent_of_their_mean_size": 7.9}, "r²SCAN-D4 against ωB97M-V": {"on_each_member's_sign": {"agree": 29, "disagree": 0}, "on_each_pair's_order": {"agree": 369, "disagree": 3, "too_close_to_tell": 34}, "mean_difference": 0.125, "mean_absolute_difference_as_percent_of_the_mean_size": 1.1, "mean_absolute_difference_in_changes_between_members_as_percent_of_their_mean_size": 14.3}, "B2GP-PLYP-D3(BJ) against ωB97M-V": {"on_each_member's_sign": {"agree": 29, "disagree": 0}, "on_each_pair's_order": {"agree": 373, "disagree": 3, "too_close_to_tell": 30}, "mean_difference": 0.0586, "mean_absolute_difference_as_percent_of_the_mean_size": 0.7, "mean_absolute_difference_in_changes_between_members_as_percent_of_their_mean_size": 12.6}, "CCSD(T) against ωB97M-V": {"on_each_member's_sign": {"agree": 27, "disagree": 0}, "on_each_pair's_order": {"agree": 319, "disagree": 2, "too_close_to_tell": 30}, "mean_difference": 0.162, "mean_absolute_difference_as_percent_of_the_mean_size": 1.4, "mean_absolute_difference_in_changes_between_members_as_percent_of_their_mean_size": 16.0}}}, {"quantity": "the threshold at 0 K of dissociative attachment, with the electron on what remains, in eV", "methods_and_checks": ["A threshold is the least energy that an electron has to bring for the parts at rest, with no barrier or resonance calculated, and a negative one means that the step gives out energy. Single points in PySCF, in a triple-zeta basis with diffuse functions (quadruple zeta for CCSD(T)), on ωB97X-D3(BJ) structures, with a shared spin–orbit shift and, unless the value is vertical, zero-point energy. A member may never have been made. Each ion has the lowest form that any start reached. Other isomers weren't searched for, and may lie lower. Thresholds of attachment aren't checked against measurements."], "members": [{"member": "e⁻ + ZnH2 → ZnH⁻ + H (X = H)", "ωB97M-V": 2.56, "PBE0-D3(BJ)": 2.44, "r²SCAN-D4": 2.54, "B2GP-PLYP-D3(BJ)": 2.53, "CCSD(T)": 2.53}, {"member": "e⁻ + ZnHMe → ZnH⁻ + CH3 (X = Me)", "ωB97M-V": 2.33, "PBE0-D3(BJ)": 2.25, "r²SCAN-D4": 2.17, "B2GP-PLYP-D3(BJ)": 2.35, "CCSD(T)": 2.38}, {"member": "e⁻ + ZnHEt → ZnH⁻ + C2H5 (X = Et)", "ωB97M-V": 2.03, "PBE0-D3(BJ)": 1.95, "r²SCAN-D4": 1.87, "B2GP-PLYP-D3(BJ)": 2.09, "CCSD(T)": 2.15}, {"member": "e⁻ + ZnH(iPr) → ZnH⁻ + iPr (X = iPr, isopropyl)", "ωB97M-V": 1.81, "PBE0-D3(BJ)": 1.72, "r²SCAN-D4": 1.65, "B2GP-PLYP-D3(BJ)": 1.9, "CCSD(T)": 2.0}, {"member": "e⁻ + ZnH(tBu) → ZnH⁻ + tBu (X = tBu, tert-butyl)", "ωB97M-V": 1.69, "PBE0-D3(BJ)": 1.57, "r²SCAN-D4": 1.52, "B2GP-PLYP-D3(BJ)": 1.81, "CCSD(T)": 1.95}, {"member": "e⁻ + ZnH(CF3) → ZnH⁻ + CF3 (X = CF3, trifluoromethyl)", "ωB97M-V": 2.39, "PBE0-D3(BJ)": 2.19, "r²SCAN-D4": 2.18, "B2GP-PLYP-D3(BJ)": 2.37, "CCSD(T)": 2.47}, {"member": "e⁻ + ZnH(vinyl) → ZnH⁻ + C2H3 (X = vinyl, vinyl)", "ωB97M-V": 2.64, "PBE0-D3(BJ)": 2.55, "r²SCAN-D4": 2.47, "B2GP-PLYP-D3(BJ)": 2.73, "CCSD(T)": 2.74}, {"member": "e⁻ + ZnHPh → ZnH⁻ + Ph (X = Ph)", "ωB97M-V": 2.71, "PBE0-D3(BJ)": 2.6, "r²SCAN-D4": 2.52, "B2GP-PLYP-D3(BJ)": 2.85, "CCSD(T)": 2.91}, {"member": "e⁻ + ZnH(SiH3) → ZnH⁻ + SiH3 (X = SiH3, silyl)", "ωB97M-V": 2.16, "PBE0-D3(BJ)": 2.08, "r²SCAN-D4": 2.03, "B2GP-PLYP-D3(BJ)": 2.17, "CCSD(T)": 2.14}, {"member": "e⁻ + ZnH(SiMe3) → ZnH⁻ + SiMe3 (X = SiMe3, trimethylsilyl)", "ωB97M-V": 2.11, "PBE0-D3(BJ)": 1.99, "r²SCAN-D4": 1.95, "B2GP-PLYP-D3(BJ)": 2.13, "CCSD(T)": 2.16}, {"member": "e⁻ + ZnHF → ZnH⁻ + F (X = F)", "ωB97M-V": 4.65, "PBE0-D3(BJ)": 4.54, "r²SCAN-D4": 4.7, "B2GP-PLYP-D3(BJ)": 4.74, "CCSD(T)": 4.74}, {"member": "e⁻ + ZnHCl → ZnH⁻ + Cl (X = Cl)", "ωB97M-V": 3.82, "PBE0-D3(BJ)": 3.79, "r²SCAN-D4": 3.87, "B2GP-PLYP-D3(BJ)": 3.85, "CCSD(T)": 3.85}, {"member": "e⁻ + ZnHBr → ZnH⁻ + Br (X = Br)", "ωB97M-V": 3.19, "PBE0-D3(BJ)": 3.26, "r²SCAN-D4": 3.33, "B2GP-PLYP-D3(BJ)": 3.31, "CCSD(T)": 3.29}, {"member": "e⁻ + ZnHI → ZnH⁻ + I (X = I)", "ωB97M-V": 2.54, "PBE0-D3(BJ)": 2.63, "r²SCAN-D4": 2.66, "B2GP-PLYP-D3(BJ)": 2.67, "CCSD(T)": 2.6}, {"member": "e⁻ + ZnH(NH2) → ZnH⁻ + NH2 (X = NH2, amido)", "ωB97M-V": 2.8, "PBE0-D3(BJ)": 2.71, "r²SCAN-D4": 2.7, "B2GP-PLYP-D3(BJ)": 2.88, "CCSD(T)": 2.89}, {"member": "e⁻ + ZnH(NHtBu) → ZnH⁻ + NHtBu (X = NHtBu, tert-butylamido)", "ωB97M-V": 2.54, "PBE0-D3(BJ)": 2.43, "r²SCAN-D4": 2.43, "B2GP-PLYP-D3(BJ)": 2.68, "CCSD(T)": 2.76}, {"member": "e⁻ + ZnH(NMe2) → ZnH⁻ + NMe2 (X = NMe2, dimethylamido)", "ωB97M-V": 2.12, "PBE0-D3(BJ)": 2.03, "r²SCAN-D4": 2.01, "B2GP-PLYP-D3(BJ)": 2.28, "CCSD(T)": 2.36}, {"member": "e⁻ + ZnH(NEtMe) → ZnH⁻ + NEtMe (X = NEtMe, ethylmethylamido)", "ωB97M-V": 2.16, "PBE0-D3(BJ)": 2.07, "r²SCAN-D4": 2.06, "B2GP-PLYP-D3(BJ)": 2.32, "CCSD(T)": 2.41}, {"member": "e⁻ + ZnH(NEt2) → ZnH⁻ + NEt2 (X = NEt2, diethylamido)", "ωB97M-V": 2.22, "PBE0-D3(BJ)": 2.13, "r²SCAN-D4": 2.13, "B2GP-PLYP-D3(BJ)": 2.38, "CCSD(T)": 2.49}, {"member": "e⁻ + ZnH(NiPr2) → ZnH⁻ + NiPr2 (X = NiPr2, diisopropylamido)", "ωB97M-V": 2.27, "PBE0-D3(BJ)": 2.17, "r²SCAN-D4": 2.17, "B2GP-PLYP-D3(BJ)": 2.44}, {"member": "e⁻ + ZnH(hmds) → ZnH⁻ + hmds (X = hmds, bis(trimethylsilyl)amido)", "ωB97M-V": 3.21, "PBE0-D3(BJ)": 3.11, "r²SCAN-D4": 3.1, "B2GP-PLYP-D3(BJ)": 3.44}, {"member": "e⁻ + ZnH(OH) → ZnH⁻ + OH (X = OH, hydroxo)", "ωB97M-V": 3.52, "PBE0-D3(BJ)": 3.42, "r²SCAN-D4": 3.5, "B2GP-PLYP-D3(BJ)": 3.63, "CCSD(T)": 3.64}, {"member": "e⁻ + ZnH(OMe) → ZnH⁻ + OCH3 (X = OMe, methoxo)", "ωB97M-V": 2.82, "PBE0-D3(BJ)": 2.7, "r²SCAN-D4": 2.75, "B2GP-PLYP-D3(BJ)": 3.01, "CCSD(T)": 3.03}, {"member": "e⁻ + ZnH(OEt) → ZnH⁻ + OEt (X = OEt, ethoxo)", "note": "OEt keeps 1 imaginary mode, of up to 64i cm⁻¹, which pushing the atoms that way didn't remove.", "ωB97M-V": 2.83, "PBE0-D3(BJ)": 2.71, "r²SCAN-D4": 2.77, "B2GP-PLYP-D3(BJ)": 3.03, "CCSD(T)": 3.08}, {"member": "e⁻ + ZnH(OiPr) → ZnH⁻ + OiPr (X = OiPr, isopropoxo)", "ωB97M-V": 2.94, "PBE0-D3(BJ)": 2.82, "r²SCAN-D4": 2.88, "B2GP-PLYP-D3(BJ)": 3.14, "CCSD(T)": 3.21}, {"member": "e⁻ + ZnH(OtBu) → ZnH⁻ + OtBu (X = OtBu, tert-butoxo)", "ωB97M-V": 2.98, "PBE0-D3(BJ)": 2.85, "r²SCAN-D4": 2.91, "B2GP-PLYP-D3(BJ)": 3.18, "CCSD(T)": 3.26}, {"member": "e⁻ + ZnH(OSiMe3) → ZnH⁻ + OSiMe3 (X = OSiMe3, trimethylsiloxo)", "ωB97M-V": 3.75, "PBE0-D3(BJ)": 3.62, "r²SCAN-D4": 3.66, "B2GP-PLYP-D3(BJ)": 3.97, "CCSD(T)": 4.03}, {"member": "e⁻ + ZnH(SH) → ZnH⁻ + SH (X = SH, sulfanyl)", "ωB97M-V": 2.86, "PBE0-D3(BJ)": 2.84, "r²SCAN-D4": 2.86, "B2GP-PLYP-D3(BJ)": 2.89, "CCSD(T)": 2.89}, {"member": "e⁻ + ZnH(SMe) → ZnH⁻ + SMe (X = SMe, methanethiolato)", "ωB97M-V": 2.53, "PBE0-D3(BJ)": 2.5, "r²SCAN-D4": 2.52, "B2GP-PLYP-D3(BJ)": 2.6, "CCSD(T)": 2.61}], "agreement": {"margin": 0.05, "all methods": {"on_each_member's_sign": {"agree": 29, "disagree": 0}, "on_each_pair's_order": {"agree": 357, "disagree": 14, "too_close_to_tell": 35}}, "PBE0-D3(BJ) against ωB97M-V": {"on_each_member's_sign": {"agree": 29, "disagree": 0}, "on_each_pair's_order": {"agree": 376, "disagree": 2, "too_close_to_tell": 28}, "mean_difference": -0.0866, "mean_absolute_difference_as_percent_of_the_mean_size": 3.6, "mean_absolute_difference_in_changes_between_members_as_percent_of_their_mean_size": 7.8}, "r²SCAN-D4 against ωB97M-V": {"on_each_member's_sign": {"agree": 29, "disagree": 0}, "on_each_pair's_order": {"agree": 370, "disagree": 3, "too_close_to_tell": 33}, "mean_difference": -0.0783, "mean_absolute_difference_as_percent_of_the_mean_size": 3.8, "mean_absolute_difference_in_changes_between_members_as_percent_of_their_mean_size": 13.9}, "B2GP-PLYP-D3(BJ) against ωB97M-V": {"on_each_member's_sign": {"agree": 29, "disagree": 0}, "on_each_pair's_order": {"agree": 373, "disagree": 3, "too_close_to_tell": 30}, "mean_difference": 0.11, "mean_absolute_difference_as_percent_of_the_mean_size": 4.2, "mean_absolute_difference_in_changes_between_members_as_percent_of_their_mean_size": 12.1}, "CCSD(T) against ωB97M-V": {"on_each_member's_sign": {"agree": 27, "disagree": 0}, "on_each_pair's_order": {"agree": 319, "disagree": 2, "too_close_to_tell": 30}, "mean_difference": 0.143, "mean_absolute_difference_as_percent_of_the_mean_size": 5.5, "mean_absolute_difference_in_changes_between_members_as_percent_of_their_mean_size": 15.9}}}]}